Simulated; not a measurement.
{"formula": "CrAsO4", "space_group": "I4_1md", "property": "magnetic ordering temperature, exchange couplings and magnons", "method": {"name": "r²SCAN+U (U = 1 eV on Cr) fit to collinear orders' energies, with a classical Monte Carlo", "program": "The DFT code and UppASD 6.0.2", "known_error": "On oxides and fluorides with a U it was mostly too low, and came within a quarter of the measured ordering temperature for 7 of 9 in our first test but only 1 of 11 in a second, where it gave 0.1 to 2 times the measured one, and it was far too high for a ferromagnetic iodide."}, "notes": ["These values belong to the calculated collinear order, which may well not be the real one, and another order would have others.", "The couplings are from the energies of collinear orders, with the relaxed crystal held. 13 runs were made, in cells of up to 24 atoms. The k-meshes have 96 to 192 points.", "The model leaves out anisotropy, which can hold a collinear order against a small gain.", "The Curie–Weiss temperature is much rougher than an ordering temperature, and can have the wrong sign where couplings compete.", "A coupling's neighbours are the number of such pairs that an atom of its first site has, on average.", "With the same couplings, quantum spins S would have mean-field and Curie–Weiss temperatures (S + 1)/S times as large as these classical ones.", "With a U the couplings and magnons may still be too strong. Classical spins order too low, which can hide that in the temperature.", "The remaining notes are on the crystal's structure and ground state.", "In our tests on oxides, the gap in r²SCAN with a U missed measured ones by 0.5 eV on average, and was about as often too wide as too narrow.", "r²SCAN+U can choose the wrong magnetic order, or give one to a crystal that really has none."], "caution": "Some of these results are doubtful; see the notes after them.", "values": {"neel_temperature_K": null, "mean_field_temperature_K": null, "curie_weiss_temperature_K": -68, "model_keeps_the_order": false, "magnon_bandwidth_meV": null, "mean_spins_with_what_they_induce_μB": {"Cr": 3.0}, "chief_couplings": [{"pair": "Cr–Cr", "distance_Å": 3.46, "neighbours": 4, "spins": "75% opposed", "J_meV": -3.35}, {"pair": "Cr–Cr", "distance_Å": 5.31, "neighbours": 8, "spins": "half opposed", "J_meV": -0.08}, {"pair": "Cr–Cr", "distance_Å": 5.39, "neighbours": 4, "spins": "25% opposed", "J_meV": 0.2}, {"pair": "Cr–Cr", "distance_Å": 5.84, "neighbours": 2, "spins": "opposed", "J_meV": -1.25}, {"pair": "Cr–Cr", "distance_Å": 6.28, "neighbours": 2, "spins": "half opposed", "J_meV": -0.54}, {"pair": "Cr–Cr", "distance_Å": 6.28, "neighbours": 2, "spins": "half opposed", "J_meV": -0.35}]}, "structure": {"cell": {"a": 6.278, "c": 5.844}, "sites": [["Cr", "4a", 0, 0, 0], ["As", "4a", 0, 0, 0.4829], ["O", "8b", 0, 0.1903, 0.7266], ["O", "8b", 0, 0.1907, 0.2587]], "relaxed_in": "r²SCAN+U (U = 1 eV on Cr)", "starting_structure": "a calculated one from the Open Quantum Materials Database"}, "ground_state": {"method": "r²SCAN+U", "program": "dft", "energy_above_hull_meV_per_atom": 26, "magnetic_order": "antiferromagnetic"}, "notes_on_the_results": {"notes": ["They are fitted to E = −Σ J e·e over pairs of unit vectors, so a positive J favours parallel spins. There are 6 couplings, out to 6.3 Å, which take in those of longer bonds. The fit misses the energies by 0.01 meV per spin, where those energies span 14 meV per spin.", "All of one atom's couplings add up to: Cr +9.61 meV. In such a sum each counts as positive where it favours this order. In the model, parallel spins lie 14 meV per spin above this order, with the structure held.", "Cooled in UppASD, the model ends in a spiral or canted state, 0.78 meV per spin below this order. That gain is 13.9% of the cooled state's energy. In that state the Cr–Cr pairs at 3.46 Å that are parallel in this order have a mean cosine of −0.83, and the Cr–Cr pairs at 3.46 Å that are opposed in this order have a mean cosine of −0.77.", "In a classical Monte Carlo (UppASD) the cooled state orders at 19 K, against 43 K in mean field. Since that state isn't the collinear order that was calculated, neither of its temperatures is given as a value.", "The remaining notes are on the crystal's structure and ground state.", "The crystal lies 26 meV per atom above another structure of this formula, one from our own calculations in space group Pbcn.", "Another structure of this formula, one from the Materials Project in space group Imma, lies 9 meV per atom below the crystal."]}, "run_times": {"this_property": ["r²SCAN+U single point, 10 runs (24 atoms, spin-polarised): from 8 s to 28 s (both of those: 96 k-points) on 16 vCPUs, summing to 2.7 min.", "r²SCAN+U single point, 3 runs (spin-polarised): from 25 s (12 atoms, 192 k-points) to 44 s (24 atoms, 5×5×5 k-mesh) on 4 vCPUs (Intel Xeon), summing to 98 s.", "UppASD, classical Heisenberg Monte Carlo temperature scan with the model's ground state (4 spins and 44 couplings per cell, supercells of some thousands of spins): 26 s on 16 vCPUs (AMD EPYC).", "Together these used 56 vCPU-minutes."]}}